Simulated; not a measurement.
{"formula": "Ba3AsN", "space_group": "C2/m", "property": "Seebeck coefficient against doping and temperature", "of": {"carriers": "electrons"}, "method": {"name": "Boltzmann equation at a constant relaxation time, on r²SCAN's bands with spin–orbit coupling and without rVV10", "program": "The DFT code and BoltzTraP2 26.3.1", "known_error": "In our only tests with gaps over 1 eV in r²SCAN, on three oxides and TiCoSb, whose gaps reach 2.2 eV, it fell short of all 14 measured coefficients, typically by a third."}, "notes": ["Each mass is that of one parabolic band with as many electrons and the same conductivity or Seebeck coefficient.", "The values without an axis are for grains of all orientations side by side. In so low a symmetry the axes are the conductivity's principal ones, which are found anew at each doping and temperature.", "While one sign of carrier conducts, the coefficient depends on how the relaxation time changes with energy, and not on its length. The second set of values has scattering in proportion to the density of states, which in doped crystals missed measurements by more, nearly always falling short, and sometimes had the wrong sign.", "Doping only moves the Fermi level in the static crystal's bands, which is crude at 10²¹ per cm³. Phonon drag and polarons are left out, and whether the crystal can be so doped or so heated isn't calculated.", "The remaining notes are on the crystal's structure and ground state.", "The gap in r²SCAN+rVV10 is typically 20 to 30% too narrow, by our tests."], "caution": "Some of these results are doubtful; see the notes after them.", "structure": {"cell": {"a": 12.582, "b": 7.268, "c": 6.623, "beta": 95.31}, "sites": [["Ba", "4i", 0.165, 0, 0.302], ["Ba", "8j", 0.0825, 0.2468, 0.7767], ["As", "4i", 0.335, 0, 0.7542], ["N", "2a", 0, 0, 0], ["N", "2c", 0, 0, 0.5]], "relaxed_in": "r²SCAN+rVV10", "starting_structure": "a calculated one from the Alexandria database"}, "values": {"net_doping_per_cm3": [1e+18, 1e+19, 1e+20, 1e+21], "seebeck_coefficient_microvolt_per_K": {"300 K": [-441, -254, -120, -44], "600 K": [-580, -384, -209, -88], "900 K": [-659, -464, -276, -128]}, "seebeck_coefficient_with_scattering_by_density_of_states_microvolt_per_K": {"300 K": [-361, -170, -38, -5], "600 K": [-470, -275, -106, -16], "900 K": [-540, -350, -165, -36]}, "seebeck_coefficient_by_axis_microvolt_per_K": {"best conducting": {"300 K": [-430, -240, -102, -39], "600 K": [-556, -361, -188, -81], "900 K": [-639, -444, -258, -121]}, "second": {"300 K": [-464, -280, -148, -46], "600 K": [-612, -416, -233, -90], "900 K": [-680, -485, -293, -132]}, "third": {"300 K": [-460, -273, -136, -51], "600 K": [-602, -407, -229, -98], "900 K": [-674, -484, -294, -135]}}, "conductivity_over_relaxation_time_1e18_per_ohm_m_s": {"300 K": [0.06, 0.59, 5.1, 34], "600 K": [0.049, 0.48, 4.4, 32], "900 K": [0.04, 0.39, 3.7, 29]}, "conductivity_over_relaxation_time_by_axis_1e18_per_ohm_m_s": {"best conducting": {"300 K": [0.12, 1.1, 8.5, 43], "600 K": [0.081, 0.79, 6.8, 41], "900 K": [0.059, 0.58, 5.4, 37]}, "second": {"300 K": [0.041, 0.41, 4.5, 39], "600 K": [0.042, 0.42, 4.3, 36], "900 K": [0.039, 0.39, 3.9, 32]}, "third": {"300 K": [0.023, 0.23, 2.3, 20], "600 K": [0.023, 0.22, 2.2, 19], "900 K": [0.02, 0.2, 2.0, 17]}}, "undoped_seebeck_coefficient_microvolt_per_K": {"600 K": 13, "900 K": -102}, "undoped_seebeck_coefficient_with_scattering_by_density_of_states_microvolt_per_K": {"600 K": 490, "900 K": 276}, "undoped_seebeck_coefficient_by_axis_microvolt_per_K": {"best conducting": {"600 K": 529, "900 K": -381}, "second": {"600 K": -503, "900 K": 182}, "third": {"600 K": -5, "900 K": -108}}, "undoped_conductivity_over_relaxation_time_1e18_per_ohm_m_s": {"600 K": 3.3e-05, "900 K": 0.0031}, "undoped_conductivity_over_relaxation_time_by_axis_1e18_per_ohm_m_s": {"best conducting": {"600 K": 3.8e-05, "900 K": 0.0035}, "second": {"600 K": 3.7e-05, "900 K": 0.0035}, "third": {"600 K": 2.3e-05, "900 K": 0.0022}}, "undoped_carriers_of_each_sign_per_cm3": {"600 K": 320000000000000.0, "900 K": 4.2e+16}, "fermi_level_above_the_conduction_band_bottom_eV": {"300 K": [-0.06, 0.0, 0.1, 0.29], "600 K": [-0.2, -0.08, 0.06, 0.27], "900 K": [-0.37, -0.2, -0.01, 0.24]}, "conductivity_mass_in_electron_masses": {"300 K": [0.47, 0.48, 0.55, 0.83], "600 K": [0.58, 0.59, 0.64, 0.88], "900 K": [0.71, 0.72, 0.75, 0.98]}, "seebeck_mass_in_electron_masses": {"300 K": [0.67, 0.7, 0.98, 1.5], "600 K": [0.98, 0.99, 1.1, 1.5], "900 K": [1.2, 1.2, 1.3, 1.6]}, "highest_power_factor_over_relaxation_time_1e10_W_per_m_K2_s": {"300 K": 7.9, "600 K": 25, "900 K": 47}, "doping_at_that_power_factor_per_cm3": {"300 K": 2e+20, "600 K": 6e+20, "900 K": 1e+21}, "seebeck_coefficient_at_that_power_factor_microvolt_per_K": {"300 K": -91, "600 K": -112, "900 K": -128}, "with_a_coefficient_of_at_least_100_microvolt_per_K": {"highest_power_factor_over_relaxation_time_1e10_W_per_m_K2_s": {"300 K": 7.9}, "doping_at_that_power_factor_per_cm3": {"300 K": 2e+20}, "seebeck_coefficient_at_that_power_factor_microvolt_per_K": {"300 K": -100}}, "gap_of_these_bands_eV": 1.19}, "ground_state": {"method": "r²SCAN+rVV10", "program": "dft", "energy_above_hull_meV_per_atom": 0, "magnetic_order": "none"}, "notes_on_the_results": {"notes": ["The bands have a gap of 1.19 eV, against a gap of 1.22 eV without spin–orbit coupling.", "Within 0.3 eV of their bottom, the conduction bands have minima at Γ (one valley), at Γ (one valley, 0.07 eV higher), at Γ (one valley, 0.09 eV higher) and at Γ (one valley, 0.29 eV higher).", "The sums count the calculated bands' states within 1.2 eV of the band edges, with BoltzTraP2's limit on the Fermi function's argument (fd._FD_XMAX) set to 60. For the second set, our script finds the mean squared velocity at each energy in bins of 0.005 meV, on up to eight randomly shifted k-meshes.", "BoltzTraP2 interpolated the bands from 169 k-points that symmetry leaves distinct, and misses further points near the edges by about 2 meV. As a check, the sums were repeated with those further points in the interpolation, with other random shifts. That changes the given tables of Seebeck coefficients and conductivities by 1% or less, with a coefficient's size taken as at least 86 μV/K and at most 500.", "The undoped values hang on the gap, and the coefficient above all on the assumption that electrons and holes have the same relaxation time. At 900 K the two sets disagree even in its sign, so the bands alone don't settle it. At 600 and 900 K they hold only for a perfect crystal, since a real one's defects can outnumber so few carriers. At 300 K so few carriers cross the gap that they aren't given.", "The highest power factor is sought among the dopings of 10¹⁷ to 10²¹ per cm³ that give the coefficient the carriers' own sign, and leave the Fermi level within 0.5 eV of the gap. At 900 K it is still rising at one of those limits. At 300 K its coefficient is under 100 μV/K in size, so the carriers' own conduction of heat would leave a poor thermoelectric."]}, "run_times": {"this_property": ["r²SCAN single point, 2 runs (10 atoms): 8 s (36 k-points) and 16 s (135 k-points) on 4 vCPUs (AMD EPYC).", "r²SCAN single point with band energies (10 atoms, 36 k-points, bands at 77 k-points): 10 s on 16 vCPUs (AMD EPYC).", "r²SCAN single point with band energies (10 atoms, 36 k-points, bands at 5 k-points): 8 s on 4 vCPUs (AMD EPYC).", "r²SCAN+SOC single point with band energies, 3 runs (10 atoms, 36 k-points): from 21 s (bands at 40 k-points) to 36 s (bands at 81 k-points) on 16 vCPUs (AMD EPYC), summing to 87 s.", "BoltzTraP2, band interpolation and Boltzmann transport, 2 runs (10 atoms, 14 bands): 13 s (189 irreducible k-points) and 14 s (169 irreducible k-points) on 4 vCPUs (AMD EPYC).", "BoltzTraP2, band interpolation and search for valleys (10 atoms, 14 bands, 169 irreducible k-points): 3 s on 4 vCPUs (AMD EPYC).", "Together these used 30 vCPU-minutes."]}}